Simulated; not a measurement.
{"formula": "GdRhSi3", "space_group": "I4mm", "property": "phonon-limited electrical resistivity", "method": {"name": "Harmonic phonons and their coupling to each spin's electrons by linear response in PBEsol, without spin–orbit coupling, and then the Boltzmann equation with the spins held in the ground state's order, whose result our own script scales to the converged plasma energies", "program": "dft", "known_error": "It leaves out magnons and disorder of the spins, and in our tests it gave 0.24 to 0.79 times the measured resistivities of seven magnets that are ordered at 300 K, and Fe's current a polarisation of 21%, against 77% measured in a film (arXiv:2412.20531), but no crystal in those tests has f electrons among its bands."}, "notes": ["The mesh of phonons stands for a supercell 12 Å wide.", "The resistivity that is given without an axis is the inverse of the conductivity's mean over directions, any mean free path is a mean too, and each plasma energy a root mean square.", "Magnons and disorder of the spins are left out. They add to the resistivity and mix the two spins' currents, the more so the nearer the ordering temperature is, which isn't calculated here. PBEsol treats the f electrons of Gd as ordinary band electrons, which is wrong where they are nearly localised.", "A magnet's phonons are interpolated plainly, with no correction from the mesh for the Fermi surface, which can put λ a fifth or more off.", "These numbers are for spins that are held in order, which can itself make directions differ. If the real crystal orders only below 300 K, or not at all, then at 300 K its current isn't polarised, and any disordered moments may scatter more than the phonons do.", "It's in PBEsol since we don't run r²SCAN's linear response on magnets.", "The remaining notes are on the crystal's structure and ground state.", "r²SCAN can choose the wrong magnetic order in a metal."], "caution": "Some of these results are doubtful; see the notes after them.", "values": {"resistivity_300K_microohm_cm": 34, "resistivity_by_axis_300K_microohm_cm": {"a": 29, "c": 47}, "current_weighted_mean_free_path_300K_nm": 6.5, "size_of_the_currents_spin_polarisation_percent": 0, "carriers_by_spin": {"each": {"plasma_energy_eV": 2.5, "states_at_fermi_level_per_eV_per_atom": 0.19, "electron_phonon_coupling_lambda": 0.39, "transport_electron_phonon_coupling": 0.39}}}, "structure": {"cell": {"a": 4.169, "c": 9.785}, "sites": [["Gd", "2a", 0, 0, 0], ["Rh", "2a", 0, 0, 0.3446], ["Si", "2a", 0, 0, 0.5826], ["Si", "4b", 0, 0.5, 0.2336]], "relaxed_in": "r²SCAN", "starting_structure": "a calculated one from the Open Quantum Materials Database"}, "ground_state": {"method": "r²SCAN", "program": "dft", "energy_above_hull_meV_per_atom": 0, "magnetic_order": "antiferromagnetic"}, "notes_on_the_results": {"notes": ["The values aren't for the structure given, but for the one to which it relaxes again in PBEsol, where its volume is 1.7% smaller. The moments within its atoms' spheres are 2% below the ground state's.", "The two spins conduct alike along every direction, so the current isn't polarised.", "Any mean free path isn't scaled to the converged plasma energies, and its convergence wasn't checked. With an eighth of the points on the mesh for the Fermi surface, the resistivity differs by up to 15%. For any spin that carries much of the current, the full mesh's density of states is within 3% of the converged one. The phonons' own mesh wasn't refined. At q = (0, 0, 0.5), q = (0.5, 0, 0.5) and q = (0.5, 0.5, 0.5) in the reciprocal axes of the cell that is given, where a distortion would double the magnetic cell, the phonons are merely interpolated, so an instability there could be missed."]}, "run_times": {"this_property": ["PBEsol single point, 2 runs (10 atoms, spin-polarised): 13 s (64 k-points) and 43 s (576 k-points) on 4 vCPUs (Intel Xeon).", "PBEsol relaxation (10 atoms, 256 k-points, spin-polarised, 6 steps): 13 s on 16 vCPUs (Intel Xeon).", "PBEsol DFPT electron–phonon coupling with its ground state and Boltzmann resistivity (10 atoms, 216 k-points, 8-point q-mesh, 4,096-point fine k- and q-mesh, spin-polarised): 19 min on 60 vCPUs (Intel Xeon).", "Together these used 19 vCPU-hours."]}}